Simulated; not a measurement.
{"formula": "C8H13CdCl2N5O4", "space_group": "P-1", "property": "point defect", "of": {"defect": "H vacancy", "site_is_one_of": [["H", "2i", 0.0154, 0.877, 0.1491], ["H", "2i", 0.1214, 0.0306, 0.4074], ["H", "2i", 0.1812, 0.8823, 0.7234], ["H", "2i", 0.2077, 0.7138, 0.4654], ["H", "2i", 0.1946, 0.2693, 0.2458], ["H", "2i", 0.2836, 0.0068, 0.1957], ["H", "2i", 0.3109, 0.9409, 0.585], ["H", "2i", 0.3397, 0.9633, 0.3774], ["H", "2i", 0.3271, 0.8681, 0.8693], ["H", "2i", 0.3589, 0.0932, 0.8532], ["H", "2i", 0.3927, 0.0845, 0.0601], ["H", "2i", 0.4029, 0.5684, 0.3087], ["H", "2i", 0.4716, 0.3467, 0.3156]]}, "method": {"name": "DD-RSH-CAM supercell at one k-point, with the atoms held where r²SCAN+rVV10 left them after a search in PBEsol, and corrected for its size", "program": "VASP 6.6.1, with our DFT code for the band gap and the permittivities, and pydefect 0.10.1 for the correction"}, "notes": ["Only the nearest neighbours are listed, so longer bonds may be left out.", "In our tests on nine oxides of Zn, Cd or main-group metals, DD-RSH-CAM's gap was always wider than the measured one, by 0.7 eV on average. So this gap may be too wide, and levels may lie nearer one edge or both than is given.", "The remaining notes are on the crystal's structure and ground state.", "The gap in r²SCAN+rVV10 is typically 20 to 30% too narrow, by our tests."], "caution": "Some of these results are doubtful; see the notes after them.", "structure": {"cell": {"a": 7.259, "b": 7.752, "c": 12.328, "alpha": 85.18, "beta": 75.62, "gamma": 79.28}, "sites": [["Cd", "2i", 0.2238, 0.4909, 0.0576], ["C", "2i", 0.0335, 0.2093, 0.7803], ["C", "2i", 0.0781, 0.6003, 0.6139], ["C", "2i", 0.0795, 0.4342, 0.6707], ["C", "2i", 0.2013, 0.2907, 0.6156], ["C", "2i", 0.2748, 0.9697, 0.6735], ["C", "2i", 0.3164, 0.4438, 0.4617], ["C", "2i", 0.3818, 0.0933, 0.1494], ["C", "2i", 0.4223, 0.9597, 0.8266], ["O", "2i", 0.0215, 0.2554, 0.3536], ["O", "2i", 0.2163, 0.9242, 0.4087], ["O", "2i", 0.3087, 0.2703, 0.1816], ["O", "2i", 0.4489, 0.95, 0.7072], ["N", "2i", 0.024, 0.6204, 0.226], ["N", "2i", 0.1689, 0.1478, 0.687], ["N", "2i", 0.2031, 0.5934, 0.5087], ["N", "2i", 0.3218, 0.2873, 0.5143], ["N", "2i", 0.4287, 0.4596, 0.3578], ["H", "2i", 0.0154, 0.877, 0.1491], ["H", "2i", 0.1214, 0.0306, 0.4074], ["H", "2i", 0.1812, 0.8823, 0.7234], ["H", "2i", 0.2077, 0.7138, 0.4654], ["H", "2i", 0.1946, 0.2693, 0.2458], ["H", "2i", 0.2836, 0.0068, 0.1957], ["H", "2i", 0.3109, 0.9409, 0.585], ["H", "2i", 0.3397, 0.9633, 0.3774], ["H", "2i", 0.3271, 0.8681, 0.8693], ["H", "2i", 0.3589, 0.0932, 0.8532], ["H", "2i", 0.3927, 0.0845, 0.0601], ["H", "2i", 0.4029, 0.5684, 0.3087], ["H", "2i", 0.4716, 0.3467, 0.3156], ["Cl", "2i", 0.0318, 0.7177, 0.9451], ["Cl", "2i", 0.4901, 0.6517, 0.0994]], "relaxed_in": "r²SCAN+rVV10", "starting_structure": "a measured one from the Crystallography Open Database"}, "values": {"host_band_gap_eV": 6.29, "stable_charges": [1, -1], "transition_levels": [{"charges": "+1/-1", "above_valence_band_eV": 3.18, "below_conduction_band_eV": 3.11}]}, "ground_state": {"method": "r²SCAN+rVV10", "program": "our DFT code", "energy_above_hull_meV_per_atom": 163, "magnetic_order": "none"}, "notes_on_the_results": {"notes": ["Charges from +3 to −1 were calculated, in a supercell of 132 atoms whose images lie 9.6 Å apart. There, at one mean-value k-point, away from Γ, VASP relaxed eleven defect structures with PBEsol, and then, with r²SCAN+rVV10, the best at each charge that the defect held. A relaxation stops, often at its first step in the second functional, once it is predicted to gain under 4 meV more in the first or 8 meV in the second, and that gain is counted. One that runs out of steps may have up to 50 meV left. The size correction (after Kumagai and Oba) uses a static permittivity of 3.9 to 5.0 by axis. Of the 13 sites that H has, only three were calculated.", "VASP then ran DD-RSH-CAM on three of the defect's structures and on the perfect cell, with the atoms held. Those are the states that were stable in r²SCAN or might become so, and the hybrid hasn't tested any other charge. The valence-band top is the perfect cell's highest level, moved by r²SCAN's step from its k-point to the true top, and the gap of 6.3 eV is DD-RSH-CAM's by our DFT code. DD-RSH-CAM's share of exact exchange falls from 100% at short range to 35% at long range, which is the inverse of the crystal's electronic permittivity, and is half way between at 0.4 Å.", "As the Fermi level rises through the gap, the defect's charge goes from +1 to −1. (+1/−1) lies 3.18 eV above the valence-band top and 3.11 eV below the conduction-band bottom. It takes more than one electron at once (negative U), and there the charge 0 lies 0.25 eV higher.", "Counting from the valence-band top, the study from r²SCAN+rVV10's energies, in HSE06's gap of 4.5 eV, has (+1/−1) at 2.05 eV. That puts (+1/−1) 2.40 eV below HSE06's conduction-band bottom.", "At a charge of +1, one Cl atom nearby moves 2.3 Å, into the empty site, and then has 1 C at 1.68 Å. At a charge of −1, its nearest C (at first 1.08 Å away) moves about 0.05 Å inwards.", "At a charge of +1, DD-RSH-CAM leaves a force of 0.9 eV/Å, net of any in the perfect cell, on an atom, so that state might gain up to some tenths of an eV by relaxing.", "It didn't settle on every site, so a lower one may have been missed."], "on_the_method": {"known_error": "This sort of defect wasn't checked systematically, but donors' levels deeper than 0.1 eV were 0.4 eV from measured ones on average, and anion vacancies' 0.2 eV."}}, "run_times": {"this_property": ["Our DFT code, r²SCAN DFPT permittivity and Born charges with their ground state (66 atoms, 18 k-points, further k-points of its own for the field's response): 44 s on 16 vCPUs (Intel Xeon).", "Our DFT code, RPA@r²SCAN dielectric matrix at one q-point with its ground state (66 atoms, 2 k-points, 2,752 empty bands, 100 eV screening cutoff): 4.8 min on 16 vCPUs (Intel Xeon).", "Our DFT code, DD-RSH-CAM single point (66 atoms, 12 k-points): 3.5 min on 32 vCPUs (Intel Xeon).", "Our DFT code, r²SCAN single point, 2 runs (66 atoms): 11 s (18 k-points) and 28 s (75 k-points) on 16 vCPUs (AMD EPYC).", "Our DFT code, r²SCAN single point with band energies, 3 runs (66 atoms): from 13 s (18 k-points, bands at 15 k-points) to 38 s (18 k-points, bands at 94 k-points) on 16 vCPUs, summing to 84 s.", "Our DFT code, HSE06 single point (66 atoms, 12 k-points): 2.3 min on 32 vCPUs (Intel Xeon).", "Our DFT code, r²SCAN DFPT Γ-point phonons, permittivity and Born charges with their ground state (66 atoms, 18 k-points, further k-points of its own for the field's response): 6.0 min on 16 vCPUs (Intel Xeon).", "pydefect, finite-size charge corrections, 11 runs: 2 to 3 s each on 4 vCPUs, summing to 27 s.", "Its runs, timed or not, include those on the perfect crystal, and the semilocal search for the defect's structures."]}}